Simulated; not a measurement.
{"formula": "PaI2Br2", "space_group": "Pbam", "property": "effective masses", "method": {"name": "r²SCAN+rVV10 without spin–orbit coupling or phonons, as the bare bands' conductivity masses, averaged over each edge's carriers at 300 K", "program": "The DFT code and BoltzTraP2 26.3.1"}, "notes": ["A carrier's mass is the harmonic mean over directions.", "The distance to the next band is the least at one k-point, among the states within 0.1 eV of the edge.", "A density-of-states mass is that of one band with both spins which would hold as many carriers.", "Spin–orbit coupling splits a degenerate valence top, and can make the holes' density-of-states mass lighter.", "The moments are held in their order, which a real crystal may have lost at 300 K. Another order, even of nearly the same energy, can halve or double a heavy mass.", "Values are capped at 50 mₑ. A heavier mass is only rough, and the interpolation's noise can make it far too light.", "In reality an actinide's 5f bands are much changed by spin–orbit coupling and by correlation, which are left out, so the figures for any edge that is made of them are only a rough guide.", "Coordinates of k are in the reciprocal axes of the conventional cell.", "The remaining notes are on the crystal's structure and ground state.", "Few compounds of Pa have been made, so a missing competing phase is likelier than usual.", "A partly filled 5f shell has several states in r²SCAN, and a calculation can end in one that is up to 0.1 eV per atom above the lowest, with another gap and another ranking of the magnetic orders.", "r²SCAN puts the filled 5f levels of protactinium too high and the empty ones too low, so the real gap may be much wider than r²SCAN's, as it was by 1.5 to 2 eV in our tests of three dioxides.", "The ground state's two gaps alone don't show whether spin–orbit coupling has inverted the bands.", "With spin–orbit coupling a gap in r²SCAN+rVV10 is usually too narrow, unless the bands are inverted, so it needn't be nearer the real one than the gap without.", "r²SCAN+rVV10 can choose the wrong magnetic order, or give one to a crystal that really has none."], "caution": "Some of these results are doubtful; see the notes after them.", "values": {"electron_mass_mₑ": 13, "electron_masses_by_direction_mₑ": {"along c": 4.3, "along b": "over 50", "along a": "over 50"}, "electron_density_of_states_mass_mₑ": 12, "effective_density_of_conduction_states_at_300_K_per_cm3": 1.1e+21, "conduction_bottom_at": "Γ", "distance_to_the_next_conduction_band_of_its_spin_eV": 0.0, "distance_to_the_conduction_bottom_of_the_other_spin_eV": 0.45, "hole_mass_mₑ": 0.53, "hole_masses_by_direction_mₑ": {"along c": 0.18, "along a": 19, "along b": "over 50"}, "hole_density_of_states_mass_mₑ": 2.5, "effective_density_of_valence_states_at_300_K_per_cm3": 9.8e+19, "valence_top_at": "near k = (0.44, 0, 0)", "distance_to_the_next_valence_band_of_its_spin_eV": 0.0, "distance_to_the_valence_top_of_the_other_spin_eV": 2.15}, "structure": {"cell": {"a": 6.672, "b": 13.603, "c": 4.375}, "sites": [["Pa", "2a", 0, 0, 0], ["I", "4h", 0.2544, 0.1015, 0.5], ["Br", "4g", 0.2436, 0.3468, 0]], "relaxed_in": "r²SCAN+rVV10", "starting_structure": "a calculated one from the Open Quantum Materials Database"}, "ground_state": {"method": "r²SCAN+rVV10", "program": "dft", "energy_above_hull_meV_per_atom": 55, "magnetic_order": "ferromagnetic", "kind_of_order_is_decided_in_this_method": false}, "notes_on_the_results": {"notes": ["Spin–orbit coupling, which is left out, takes much of r²SCAN+rVV10's gap, so the real masses may be far from these, and even several times lighter.", "The conduction band comes within 0.02 eV of its bottom at a point near k = (0.44, 0, 0) too.", "Electrons, whose edge lies at Γ: 4.34 mₑ along c, 180 along b and 250 along a, with a harmonic mean of 12.5. Their band comes within 0.02 eV of that edge at a point near k = (0.44, 0, 0), where the gap counts as direct. Their density-of-states mass, that of one band with both spins which would hold as many carriers as all their valleys do, is 12.1 mₑ. Two bands of one spin meet at the edge, to within 5 meV. The other spin's edge lies about 0.45 eV higher.", "Holes, whose edge lies at a point near k = (0.44, 0, 0): 0.18 mₑ along c, 18.8 along a and 120 along b, with a harmonic mean of 0.53. Their density-of-states mass, that of one band with both spins which would hold as many carriers as all their valleys do, is 2.49 mₑ. Two bands of one spin meet at the edge, to within 5 meV. The other spin's edge lies about 2.15 eV lower.", "HSE06 puts the valence top at zone-boundary point k = (0, 0, 0.5), so the holes' masses may differ from these.", "The gap of these bands, 0.31 eV, is well under HSE06's, 2.21, so a light band's mass is probably too light.", "The remaining notes are on the crystal's structure and ground state.", "The crystal's relaxation moved far from the starting structure.", "The ground state's moments on protactinium are the spins alone, without the orbital moments that spin–orbit coupling brings. The real moments on protactinium, and their order, may be quite different, or they may vanish.", "The magnetic order is undecided, since the lowest states are too close to rank with confidence."], "on_the_method": {"known_error": "We have no test on magnets or on bands as narrow as its electrons', whose masses depend strongly on the functional, and whose real carriers often hop as small polarons."}}, "run_times": {"this_property": ["r²SCAN+rVV10 single point with band energies, 7 runs (10 atoms, 96 k-points, spin-polarised): from 22 s (bands at 1 k-point) to 88 s (bands at 320 k-points) on 16 vCPUs (Intel Xeon), summing to 5.3 min.", "BoltzTraP2, band interpolation and Boltzmann transport (10 atoms, 16 bands, 612 irreducible k-points): 15 s on 4 vCPUs (Intel Xeon).", "Together these used 87 vCPU-minutes."]}}